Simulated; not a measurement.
{"formula": "C12H20N2OSi", "space_group": "P2_1", "property": "band gap", "method": {"name": "HSE06, without phonons or spin–orbit coupling, but for the values that name the coupling", "program": "dft", "known_error": "In our tests on crystals of molecules or rare-gas atoms, HSE06's gap was 2 to 4.6 eV narrower than our G₀W₀'s and 3.8 narrower than one measured band gap, though 0.3 above one edge of absorption."}, "notes": ["HSE06's band edges were sought on its k-mesh, at points where the ground state's bands lie at or near their edges, and where its own levels pointed to a narrower gap. So a place that symmetry doesn't fix is usually taken from those bands, and is only rough.", "Coordinates of k are in the reciprocal axes of the conventional cell."], "values": {"band_gap_eV": 4.68, "gap_type": "indirect", "valence_top_at": "zone-boundary point k = (0, 0, 0.5)", "conduction_bottom_at": "near k = (0.47, 0.42, −0.31)", "least_direct_gap_eV": 4.72, "least_direct_gap_at": "near k = (0.33, 0, 0)", "band_gap_with_spin_orbit_eV": 4.68}, "structure": {"cell": {"a": 6.046, "b": 7.828, "c": 12.505, "beta": 99.84}, "sites": [["N", "2a", 0.1388, 0.0005, 0.1067], ["N", "2a", 0.3167, 0.9251, 0.1415], ["H", "2a", 0.0572, 0.7623, 0.5228], ["H", "2a", 0.037, 0.8418, 0.8446], ["H", "2a", 0.1077, 0.9379, 0.4418], ["H", "2a", 0.0517, 0.2875, 0.7772], ["H", "2a", 0.0648, 0.2001, 0.9935], ["H", "2a", 0.0807, 0.0894, 0.7131], ["H", "2a", 0.0702, 0.4623, 0.4607], ["H", "2a", 0.2373, 0.3608, 0.3266], ["H", "2a", 0.2303, 0.1405, 0.2986], ["H", "2a", 0.2276, 0.4993, 0.0395], ["H", "2a", 0.1915, 0.6171, 0.7554], ["H", "2a", 0.2932, 0.5675, 0.1768], ["H", "2a", 0.3098, 0.1749, 0.8039], ["H", "2a", 0.3648, 0.4507, 0.9013], ["H", "2a", 0.3513, 0.9151, 0.8812], ["H", "2a", 0.4157, 0.0589, 0.5456], ["H", "2a", 0.3703, 0.6739, 0.3691], ["H", "2a", 0.3792, 0.855, 0.6851], ["H", "2a", 0.4729, 0.7453, 0.5022], ["H", "2a", 0.4695, 0.1939, -0.0141], ["Si", "2a", 0.2677, 0.3174, 0.6252], ["C", "2a", 0.0205, 0.3745, 0.5203], ["C", "2a", 0.1388, 0.3118, 0.1558], ["C", "2a", 0.1681, 0.208, 0.7408], ["C", "2a", 0.1756, 0.1754, 0.0706], ["C", "2a", 0.2712, 0.265, 0.268], ["C", "2a", 0.2838, 0.457, 0.1228], ["C", "2a", 0.3715, 0.6004, 0.7537], ["C", "2a", 0.4302, 0.1894, 0.0677], ["C", "2a", 0.4783, 0.1866, 0.5694], ["C", "2a", 0.4998, 0.3507, 0.1369], ["C", "2a", 0.4817, 0.5314, 0.867], ["C", "2a", 0.5209, 0.2761, 0.2526], ["O", "2a", 0.4034, 0.4963, 0.6663]], "relaxed_in": "r²SCAN+rVV10", "starting_structure": "a measured one from the Crystallography Open Database"}, "ground_state": {"method": "r²SCAN+rVV10", "program": "dft", "energy_above_hull_meV_per_atom": 208, "band_gap_eV": 3.27, "magnetic_order": "none"}, "notes_on_the_results": {"notes": ["Spin–orbit coupling doesn't change the gap in r²SCAN on this structure, and so is taken not to change HSE06's.", "The remaining notes are on the crystal's structure and ground state.", "Its volume ends 6% smaller than in the measured structure from which it began. The calculation leaves out thermal and zero-point expansion."]}, "run_times": {"this_property": ["HSE06 single point with band energies (72 atoms, 12 k-points, bands at 8 k-points): 38 s on 16 vCPUs (AMD EPYC).", "r²SCAN single point, 2 runs (72 atoms): 10 s (16 k-points) and 19 s (72 k-points) on 16 vCPUs.", "r²SCAN single point with band energies, 2 runs (72 atoms, 16 k-points): 27 s (bands at 57 k-points) and 38 s (bands at 36 k-points) on 16 vCPUs.", "r²SCAN+SOC single point with band energies (72 atoms, 16 k-points, with a search for the band edges over many further k-points): 86 s on 16 vCPUs (AMD EPYC).", "Together these used 58 vCPU-minutes.", "Of these, the runs added for a study of the band edges with spin–orbit coupling (methods run: r²SCAN, r²SCAN+SOC) used 48 vCPU-minutes.", "A calculation may also rest on runs that weren't added for it."]}}